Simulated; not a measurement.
{"formula": "Cs3ZnBr5", "space_group": "I4/mcm", "property": "band gap", "method": {"name": "HSE06, without phonons or spin–orbit coupling, but for the values that name the coupling", "program": "dft", "known_error": "In our tests on ten ionic halides to which it gave 4 to 6 eV, HSE06 was 1.1 to 2.6 eV narrower than the measured band gap."}, "notes": ["The change that spin–orbit coupling makes to the gap is from HSE06 made self-consistent with it.", "Coordinates of k are in the reciprocal axes of the conventional cell."], "values": {"band_gap_eV": 5.06, "gap_type": "indirect, but nearly direct", "valence_top_at": "zone-boundary point k = (0, 0, 1)", "conduction_bottom_at": "Γ", "least_direct_gap_eV": 5.07, "least_direct_gap_at": "Γ", "band_gap_with_spin_orbit_eV": 4.91, "gap_type_with_spin_orbit": "direct", "valence_top_with_spin_orbit_at": "Γ", "least_direct_gap_with_spin_orbit_eV": 4.91}, "structure": {"cell": {"a": 9.485, "c": 15.068}, "sites": [["Cs", "4a", 0, 0, 0.25], ["Cs", "8h", 0.1578, 0.6578, 0], ["Zn", "4b", 0, 0.5, 0.25], ["Br", "4c", 0, 0, 0], ["Br", "16l", 0.145, 0.645, 0.3435]], "relaxed_in": "r²SCAN+rVV10", "starting_structure": "a calculated one from the Materials Project"}, "ground_state": {"method": "r²SCAN+rVV10", "program": "dft", "energy_above_hull_meV_per_atom": 0, "band_gap_eV": 4.38, "magnetic_order": "none"}, "run_times": {"this_property": ["HSE06 single point with band energies (18 atoms, 2×2×2 k-mesh, bands at 2 k-points): 20 s on 16 vCPUs (AMD EPYC).", "r²SCAN+SOC single point with band energies (18 atoms, 16 k-points, with a search for the band edges over many further k-points): 24 s on 16 vCPUs (AMD EPYC).", "HSE06+SOC single point (18 atoms, 2×2×2 k-mesh): 55 s on 16 vCPUs (AMD EPYC).", "r²SCAN single point, 2 runs (18 atoms): 10 s (16 k-points) and 26 s (75 k-points) on 4 vCPUs (AMD EPYC).", "r²SCAN single point with band energies, 2 runs (18 atoms, 16 k-points): 10 s (bands at 32 k-points) and 10 s (bands at 19 k-points) on 16 vCPUs (AMD EPYC).", "r²SCAN single point with band energies (18 atoms, 16 k-points, bands at 12 k-points): 16 s on 4 vCPUs (AMD EPYC).", "Together these used 35 vCPU-minutes."]}}